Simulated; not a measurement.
{"material": "Si₀.₈₄₃₇₅Ge₀.₁₅₆₂₅/Si₀.₆₈₇₅Ge₀.₃₁₂₅ on Si(001)", "family": "junctions of silicon, germanium and tin", "design": {"substrate": "Si", "face": "001", "first": "Si0.84375Ge0.15625", "second": "Si0.6875Ge0.3125"}, "junction": "Si₀.₈₄₃₇₅Ge₀.₁₅₆₂₅/Si₀.₆₈₇₅Ge₀.₃₁₂₅ on Si(001)", "substrate": "Si", "face": "001", "method": "VASP. Each layer is strained to the substrate's lattice and relaxed in r²SCAN+rVV10. Its band edges are HSE06's, plus the shift that spin–orbit coupling gives the valence edge in r²SCAN. A superlattice of the two, relaxed in r²SCAN, lines them up. An alloy's conduction edge is the centre of its lowest unfolded valley. Its valence edge comes from the centre of its cell's three top levels, split again by the standard three-band formula, with its parents' calculated splitting under this strain and the cell's own strength of spin–orbit coupling.", "check_against_measurements": {"summary": "Against 19 measured junctions on (001), the barrier for holes missed by 0.10 eV on average, which passed narrowly. Most were measured by only one laboratory each, 17 have pure silicon as one side, and only three differ in tin, by up to 10%. The four barriers for electrons all join silicon to alloys with at most 35% germanium, so those in germanium-rich or tin alloys are unchecked, as are junctions of germanium with its tin alloys, the (110) face and the gaps.", "properties": {"barrier for holes": {"bar": "met", "least_change_taken_as_resolved": "0.2 eV"}, "barrier for electrons": {"bar": "missed, with only four measured junctions against the six needed, though those were 0.05 eV off on average", "least_change_taken_as_resolved": "0.2 eV"}}}, "limits": "The atoms are at rest and the interfaces abrupt. Each layer is taken as coherent and uniform, whether or not it could be grown so. This method's gaps are mostly too small, by up to about 0.3 eV in cubic III–V compounds, 0.5 in cubic II–VI ones and 0.9 in ZnO, so it can close a narrow gap that is really open. Against the centre of the top levels in cells of 256 atoms, in r²SCAN without spin–orbit coupling, an alloy's valence edge was mostly within 0.04 eV, but up to 0.12 too low in alloys of very unlike anions, whose highest, partly localised level lay up to 0.18 above it. The small cell also mixes the valleys, so the conduction edge can lie 0.3 eV above the cell's lowest level, and is then uncertain by about 0.1.", "definition": "A barrier is the step in energy that a carrier meets in passing from the first layer into the second, as the mean of the superlattice's two interfaces. For electrons it is the second layer's conduction edge less the first's, and for holes the first layer's valence edge less the second's.", "barriers_eV": {"HSE06": {"electrons": 0.058, "holes": -0.149}, "HSE06 with spin–orbit coupling": {"electrons": 0.058, "holes": -0.163}}, "alignment_as_calculated": "of type II, with electrons in the first layer and holes in the second, whose edges lie 0.84 eV apart, though its smaller barrier is near enough to zero for the method's error to change the type", "first_layer": {"material": "Si0.84375Ge0.15625", "cell": "one special quasirandom structure of 32 atoms", "unstrained_a_by_Vegards_law_A": 5.466, "mean_strain_in_plane_percent": -0.62, "strain_along_growth_axis_percent": 0.35, "mean_tensile_stress_in_plane_GPa": -0.9, "mean_bond_lengths_A": {"Ge–Ge": 2.426, "Si–Ge": 2.383, "Si–Si": 2.349}, "band_gap_eV": {"HSE06": 1.032, "HSE06 with spin–orbit coupling": 1.001}, "HSE06_valleys_above_conduction_edge_eV": {"Δ": [0.0, 0.0, 0.09], "X": [0.11, 0.08, 0.19], "L": [0.95, 0.95, 0.95, 0.96], "Γ": [2.14]}, "splitting_of_top_two_valence_bands_from_its_parents_under_this_strain_eV": 0.038, "small_cells_own_highest_level_above_the_valence_edge_eV": -0.001, "structure_before_relaxing": {"cell_A": [[7.682, 0.0, 0.0], [0.0, 7.682, 0.0], [0.0, 0.0, 10.996]], "symbols": ["Si", "Si", "Si", "Si", "Si", "Si", "Si", "Si", "Si", "Si", "Si", "Ge", "Si", "Si", "Si", "Ge", "Ge", "Si", "Si", "Si", "Si", "Si", "Si", "Si", "Si", "Ge", "Si", "Si", "Si", "Si", "Si", "Ge"], "positions_A": [[0.0, 0.0, 0.687], [1.92, 0.0, 2.062], [1.92, 1.92, 3.436], [0.0, 1.92, 4.811], [0.0, 0.0, 6.185], [1.92, 0.0, 7.56], [1.92, 1.92, 8.934], [0.0, 1.92, 10.309], [0.0, 3.841, 0.687], [1.92, 3.841, 2.062], [1.92, 5.762, 3.436], [0.0, 5.762, 4.811], [0.0, 3.841, 6.185], [1.92, 3.841, 7.56], [1.92, 5.762, 8.934], [0.0, 5.762, 10.309], [3.841, 0.0, 0.687], [5.762, 0.0, 2.062], [5.762, 1.92, 3.436], [3.841, 1.92, 4.811], [3.841, 0.0, 6.185], [5.762, 0.0, 7.56], [5.762, 1.92, 8.934], [3.841, 1.92, 10.309], [3.841, 3.841, 0.687], [5.762, 3.841, 2.062], [5.762, 5.762, 3.436], [3.841, 5.762, 4.811], [3.841, 3.841, 6.185], [5.762, 3.841, 7.56], [5.762, 5.762, 8.934], [3.841, 5.762, 10.309]]}, "structure_after_relaxing": {"cell_A": [[7.682, 0.0, 0.0], [0.0, 7.682, 0.0], [0.0, 0.0, 10.97]], "symbols": ["Si", "Si", "Si", "Si", "Si", "Si", "Si", "Si", "Si", "Si", "Si", "Ge", "Si", "Si", "Si", "Ge", "Ge", "Si", "Si", "Si", "Si", "Si", "Si", "Si", "Si", "Ge", "Si", "Si", "Si", "Si", "Si", "Ge"], "positions_A": [[0.001, 0.024, 0.706], [1.9, 0.01, 2.082], [1.917, 1.923, 3.443], [0.004, 1.92, 4.811], [0.003, 0.027, 6.191], [1.924, 0.011, 7.537], [1.92, 1.921, 8.91], [0.004, 1.917, 10.282], [0.024, 3.817, 0.685], [1.923, 3.829, 2.06], [1.94, 5.758, 3.412], [0.003, 5.761, 4.809], [-0.0, 3.814, 6.185], [1.92, 3.83, 7.531], [1.916, 5.762, 8.864], [0.004, 5.765, 10.28], [3.841, 0.029, 0.702], [5.783, 0.011, 2.083], [5.765, 1.901, 3.464], [3.837, 1.917, 4.804], [3.837, 0.004, 6.17], [5.758, 0.011, 7.538], [5.762, 1.925, 8.916], [3.837, 1.94, 10.26], [3.817, 3.813, 0.679], [5.758, 3.831, 2.061], [5.741, 5.782, 3.433], [3.837, 5.765, 4.802], [3.841, 3.837, 6.164], [5.761, 3.83, 7.532], [5.766, 5.758, 8.869], [3.838, 5.74, 10.258]]}}, "second_layer": {"material": "Si0.6875Ge0.3125", "cell": "one special quasirandom structure of 32 atoms", "unstrained_a_by_Vegards_law_A": 5.5, "mean_strain_in_plane_percent": -1.24, "strain_along_growth_axis_percent": 0.69, "mean_tensile_stress_in_plane_GPa": -2.0, "mean_bond_lengths_A": {"Ge–Ge": 2.417, "Si–Ge": 2.381, "Si–Si": 2.345}, "band_gap_eV": {"HSE06": 0.94, "HSE06 with spin–orbit coupling": 0.896}, "HSE06_valleys_above_conduction_edge_eV": {"Δ": [0.0, 0.0, 0.15], "X": [0.12, 0.11, 0.25], "L": [0.8, 0.81, 0.81, 0.8], "Γ": [2.15]}, "splitting_of_top_two_valence_bands_from_its_parents_under_this_strain_eV": 0.064, "small_cells_own_highest_level_above_the_valence_edge_eV": -0.001, "structure_before_relaxing": {"cell_A": [[7.682, 0.0, 0.0], [0.0, 7.682, 0.0], [0.0, 0.0, 11.129]], "symbols": ["Si", "Si", "Ge", "Si", "Ge", "Si", "Si", "Si", "Si", "Si", "Si", "Si", "Si", "Ge", "Si", "Si", "Ge", "Si", "Ge", "Si", "Si", "Si", "Si", "Si", "Si", "Ge", "Ge", "Ge", "Ge", "Ge", "Si", "Si"], "positions_A": [[0.0, 0.0, 0.696], [1.92, 0.0, 2.087], [1.92, 1.92, 3.478], [0.0, 1.92, 4.869], [0.0, 0.0, 6.26], [1.92, 0.0, 7.651], [1.92, 1.92, 9.043], [0.0, 1.92, 10.434], [0.0, 3.841, 0.696], [1.92, 3.841, 2.087], [1.92, 5.762, 3.478], [0.0, 5.762, 4.869], [0.0, 3.841, 6.26], [1.92, 3.841, 7.651], [1.92, 5.762, 9.043], [0.0, 5.762, 10.434], [3.841, 0.0, 0.696], [5.762, 0.0, 2.087], [5.762, 1.92, 3.478], [3.841, 1.92, 4.869], [3.841, 0.0, 6.26], [5.762, 0.0, 7.651], [5.762, 1.92, 9.043], [3.841, 1.92, 10.434], [3.841, 3.841, 0.696], [5.762, 3.841, 2.087], [5.762, 5.762, 3.478], [3.841, 5.762, 4.869], [3.841, 3.841, 6.26], [5.762, 3.841, 7.651], [5.762, 5.762, 9.043], [3.841, 5.762, 10.434]]}, "structure_after_relaxing": {"cell_A": [[7.682, 0.0, 0.0], [0.0, 7.682, 0.0], [0.0, 0.0, 11.075]], "symbols": ["Si", "Si", "Ge", "Si", "Ge", "Si", "Si", "Si", "Si", "Si", "Si", "Si", "Si", "Ge", "Si", "Si", "Ge", "Si", "Ge", "Si", "Si", "Si", "Si", "Si", "Si", "Ge", "Ge", "Ge", "Ge", "Ge", "Si", "Si"], "positions_A": [[0.004, 0.001, 0.683], [1.889, -0.02, 2.068], [1.917, 1.92, 3.451], [0.005, 1.936, 4.865], [0.007, -0.003, 6.252], [1.94, 0.004, 7.65], [1.914, 1.896, 9.023], [0.007, 1.907, 10.388], [0.027, 3.84, 0.651], [1.919, 3.86, 2.045], [1.892, 5.761, 3.428], [0.029, 5.745, 4.845], [0.005, 3.844, 6.205], [1.888, 3.838, 7.645], [1.917, 5.787, 9.018], [0.003, 5.776, 10.384], [3.837, -0.004, 0.689], [5.793, 0.004, 2.048], [5.765, 1.894, 3.474], [3.836, 1.886, 4.861], [3.834, 0.021, 6.273], [5.742, 0.0, 7.646], [5.768, 1.901, 9.028], [3.833, 1.936, 10.369], [3.811, 3.844, 0.655], [5.76, 3.836, 2.023], [5.791, 5.785, 3.45], [3.811, 5.799, 4.839], [3.839, 3.821, 6.224], [5.796, 3.842, 7.639], [5.765, 5.783, 9.023], [3.837, 5.745, 10.363]]}}, "superlattice_before_relaxing": {"cell_A": [[7.682, 0.0, 0.0], [0.0, 7.682, 0.0], [0.0, 0.0, 33.068]], "symbols": ["Si", "Si", "Si", "Si", "Si", "Si", "Si", "Si", "Si", "Si", "Si", "Ge", "Si", "Si", "Si", "Ge", "Ge", "Si", "Si", "Si", "Si", "Si", "Si", "Si", "Si", "Ge", "Si", "Si", "Si", "Si", "Si", "Ge", "Si", "Si", "Si", "Si", "Si", "Si", "Si", "Ge", "Ge", "Si", "Si", "Si", "Si", "Ge", "Si", "Si", "Si", "Si", "Ge", "Si", "Ge", "Si", "Si", "Si", "Si", "Si", "Si", "Si", "Si", "Ge", "Si", "Si", "Ge", "Si", "Ge", "Si", "Si", "Si", "Si", "Si", "Si", "Ge", "Ge", "Ge", "Ge", "Ge", "Si", "Si", "Si", "Si", "Ge", "Si", "Si", "Si", "Si", "Si", "Ge", "Si", "Ge", "Si", "Si", "Ge", "Ge", "Ge"], "positions_A": [[0.001, 0.024, 0.706], [1.9, 0.01, 2.082], [1.917, 1.923, 3.443], [0.004, 1.92, 4.811], [0.003, 0.027, 6.191], [1.924, 0.011, 7.537], [1.92, 1.921, 8.91], [0.004, 1.917, 10.282], [0.024, 3.817, 0.685], [1.923, 3.829, 2.06], [1.94, 5.758, 3.412], [0.003, 5.761, 4.809], [7.682, 3.814, 6.185], [1.92, 3.83, 7.531], [1.916, 5.762, 8.864], [0.004, 5.765, 10.28], [3.841, 0.029, 0.702], [5.783, 0.011, 2.083], [5.765, 1.901, 3.464], [3.837, 1.917, 4.804], [3.837, 0.004, 6.17], [5.758, 0.011, 7.538], [5.762, 1.925, 8.916], [3.837, 1.94, 10.26], [3.817, 3.813, 0.679], [5.758, 3.831, 2.061], [5.741, 5.782, 3.433], [3.837, 5.765, 4.802], [3.841, 3.837, 6.164], [5.761, 3.83, 7.532], [5.766, 5.758, 8.869], [3.838, 5.74, 10.258], [0.001, 0.024, 11.677], [1.9, 0.01, 13.052], [1.917, 1.923, 14.413], [0.004, 1.92, 15.781], [0.024, 3.817, 11.655], [1.923, 3.829, 13.03], [1.94, 5.758, 14.382], [0.003, 5.761, 15.78], [3.841, 0.029, 11.672], [5.783, 0.011, 13.053], [5.765, 1.901, 14.434], [3.837, 1.917, 15.774], [3.817, 3.813, 11.649], [5.758, 3.831, 13.031], [5.741, 5.782, 14.403], [3.837, 5.765, 15.773], [0.004, 0.001, 17.138], [1.889, 7.662, 18.523], [1.917, 1.92, 19.906], [0.005, 1.936, 21.32], [0.007, 7.679, 22.707], [1.94, 0.004, 24.105], [1.914, 1.896, 25.478], [0.007, 1.907, 26.843], [0.027, 3.84, 17.107], [1.919, 3.86, 18.501], [1.892, 5.761, 19.884], [0.029, 5.745, 21.3], [0.005, 3.844, 22.66], [1.888, 3.838, 24.101], [1.917, 5.787, 25.473], [0.003, 5.776, 26.839], [3.837, 7.678, 17.144], [5.793, 0.004, 18.503], [5.765, 1.894, 19.929], [3.836, 1.886, 21.316], [3.834, 0.021, 22.728], [5.742, 0.0, 24.101], [5.768, 1.901, 25.484], [3.833, 1.936, 26.824], [3.811, 3.844, 17.111], [5.76, 3.836, 18.479], [5.791, 5.785, 19.905], [3.811, 5.799, 21.294], [3.839, 3.821, 22.679], [5.796, 3.842, 24.095], [5.765, 5.783, 25.478], [3.837, 5.745, 26.819], [0.004, 0.001, 28.214], [1.889, 7.662, 29.598], [1.917, 1.92, 30.982], [0.005, 1.936, 32.396], [0.027, 3.84, 28.182], [1.919, 3.86, 29.576], [1.892, 5.761, 30.959], [0.029, 5.745, 32.375], [3.837, 7.678, 28.22], [5.793, 0.004, 29.578], [5.765, 1.894, 31.004], [3.836, 1.886, 32.392], [3.811, 3.844, 28.186], [5.76, 3.836, 29.554], [5.791, 5.785, 30.98], [3.811, 5.799, 32.369]]}, "superlattice_after_relaxing": {"cell_A": [[7.682, 0.0, 0.0], [0.0, 7.682, 0.0], [0.0, 0.0, 33.068]], "symbols": ["Si", "Si", "Si", "Si", "Si", "Si", "Si", "Si", "Si", "Si", "Si", "Ge", "Si", "Si", "Si", "Ge", "Ge", "Si", "Si", "Si", "Si", "Si", "Si", "Si", "Si", "Ge", "Si", "Si", "Si", "Si", "Si", "Ge", "Si", "Si", "Si", "Si", "Si", "Si", "Si", "Ge", "Ge", "Si", "Si", "Si", "Si", "Ge", "Si", "Si", "Si", "Si", "Ge", "Si", "Ge", "Si", "Si", "Si", "Si", "Si", "Si", "Si", "Si", "Ge", "Si", "Si", "Ge", "Si", "Ge", "Si", "Si", "Si", "Si", "Si", "Si", "Ge", "Ge", "Ge", "Ge", "Ge", "Si", "Si", "Si", "Si", "Ge", "Si", "Si", "Si", "Si", "Si", "Ge", "Si", "Ge", "Si", "Si", "Ge", "Ge", "Ge"], "positions_A": [[0.013, -0.005, 0.7], [1.897, 0.006, 2.096], [1.913, 1.924, 3.446], [0.0, 1.921, 4.809], [0.002, 0.028, 6.187], [1.925, 0.012, 7.528], [1.921, 1.919, 8.902], [0.002, 1.915, 10.269], [0.031, 3.845, 0.683], [1.923, 3.833, 2.069], [1.943, 5.756, 3.422], [0.002, 5.76, 4.811], [7.68, 3.812, 6.183], [1.921, 3.829, 7.525], [1.917, 5.763, 8.854], [0.001, 5.766, 10.267], [3.831, 0.028, 0.712], [5.787, 0.0, 2.075], [5.77, 1.899, 3.449], [3.842, 1.916, 4.794], [3.839, 0.006, 6.164], [5.757, 0.012, 7.53], [5.761, 1.923, 8.906], [3.838, 1.94, 10.25], [3.811, 3.817, 0.682], [5.76, 3.839, 2.055], [5.74, 5.781, 3.436], [3.839, 5.765, 4.806], [3.843, 3.834, 6.159], [5.76, 3.829, 7.526], [5.765, 5.758, 8.858], [3.839, 5.74, 10.248], [-0.004, 0.025, 11.665], [1.898, 0.01, 13.033], [1.914, 1.923, 14.391], [0.016, 1.923, 15.776], [0.022, 3.815, 11.636], [1.918, 3.828, 13.009], [1.934, 5.757, 14.356], [0.009, 5.759, 15.767], [3.844, 0.03, 11.664], [5.783, 0.013, 13.052], [5.767, 1.906, 14.436], [3.825, 1.935, 15.755], [3.818, 3.812, 11.638], [5.762, 3.827, 13.017], [5.746, 5.775, 14.39], [3.83, 5.746, 15.733], [0.012, 0.024, 17.149], [1.891, 7.665, 18.534], [1.923, 1.918, 19.922], [0.004, 1.936, 21.327], [0.006, 7.679, 22.715], [1.94, 0.003, 24.114], [1.914, 1.894, 25.487], [0.006, 1.902, 26.848], [0.03, 3.816, 17.148], [1.928, 3.857, 18.518], [1.892, 5.762, 19.893], [0.028, 5.746, 21.307], [0.004, 3.844, 22.667], [1.887, 3.839, 24.11], [1.917, 5.789, 25.483], [0.002, 5.782, 26.843], [3.829, 7.675, 17.144], [5.791, 0.007, 18.5], [5.758, 1.89, 19.94], [3.837, 1.883, 21.334], [3.834, 0.019, 22.741], [5.742, 0.0, 24.11], [5.767, 1.899, 25.491], [3.834, 1.937, 26.832], [3.808, 3.846, 17.109], [5.751, 3.832, 18.491], [5.792, 5.789, 19.907], [3.812, 5.803, 21.301], [3.839, 3.823, 22.69], [5.797, 3.843, 24.104], [5.764, 5.785, 25.486], [3.838, 5.746, 26.827], [0.001, 0.001, 28.227], [1.892, 7.663, 29.604], [1.909, 1.926, 30.977], [0.012, 1.92, 32.418], [0.027, 3.842, 28.169], [1.906, 3.862, 29.57], [1.886, 5.756, 30.957], [0.037, 5.761, 32.395], [3.84, 7.679, 28.228], [5.79, 0.005, 29.598], [5.774, 1.907, 31.014], [3.83, 1.94, 32.375], [3.812, 3.845, 28.195], [5.773, 3.838, 29.55], [5.798, 5.776, 30.992], [3.805, 5.743, 32.361]]}, "run_times": ["r²SCAN+rVV10 relaxation of a strained layer in VASP, 2 runs (32 atoms): 696 to 845 s each on 16 vCPUs (AMD EPYC).", "r²SCAN and HSE06 levels of a strained layer in VASP, 2 runs (32 atoms): 755 to 1,173 s each on 16 vCPUs (AMD EPYC).", "r²SCAN levels of a strained layer, without and with spin–orbit coupling, in VASP, 2 runs (32 atoms): 309 to 397 s each on 16 vCPUs (Intel Xeon).", "r²SCAN relaxation of the superlattice in VASP (96 atoms): 442 s on 60 vCPUs (AMD EPYC)."]}